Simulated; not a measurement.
{"formula": "SrTi2Nb2O6", "space_group": "P4/mmm", "property": "band gap", "method": {"name": "HSE06, without phonons or spin–orbit coupling", "program": "dft", "known_error": "In our tests HSE06 closed several narrow gaps, of up to 0.3 eV, and an optical one of 0.75 eV. A zero can also be false where the real crystal has a lower symmetry."}, "notes": ["No moments were allowed, so a gap that needs them would be missed.", "The calculation keeps the crystal's symmetry, so it could miss a gap that needs orbitals or charges to order, or atoms to pair."], "caution": "The crystal's structure or ground state is in some doubt; see the notes after the results.", "structure": {"cell": {"a": 4.08, "c": 8.084}, "sites": [["Sr", "1a", 0, 0, 0], ["Ti", "2h", 0.5, 0.5, 0.2365], ["Nb", "2e", 0, 0.5, 0.5], ["O", "1b", 0, 0, 0.5], ["O", "1c", 0.5, 0.5, 0], ["O", "4i", 0, 0.5, 0.2378]], "relaxed_in": "r²SCAN+U (U = 1.4 eV on Ti)", "starting_structure": "a calculated one, made by putting other elements into a structure from the Materials Project or the Crystallography Open Database and relaxing it with the learned potential PET-OMat"}, "values": {"band_gap_eV": 0.0}, "ground_state": {"method": "r²SCAN+U", "program": "dft", "energy_above_hull_meV_per_atom": 51, "band_gap_eV": 0.0, "magnetic_order": "none"}, "notes_on_the_results": {"notes": ["The valence and conduction bands overlap, by at least 0.11 eV.", "The remaining notes are on the crystal's structure and ground state.", "The crystal comes out as a metal with its U, which suits insulators: a U favours moments, and an order of charges or orbitals that would open a gap can be missed."]}, "run_times": {"this_property": ["HSE06 single point with band energies (11 atoms, 128 k-points, bands at 8 k-points): 22 s on 16 vCPUs (AMD EPYC).", "HSE06 single point (11 atoms, 128 k-points): 17 s on 16 vCPUs (AMD EPYC).", "Together these used 10 vCPU-minutes."]}}